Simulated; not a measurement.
{"formula": "ZnTe", "space_group": "F-43m", "property": "relaxed structure and ground state", "method": {"name": "PBE", "program": "VASP 6.6.1", "in_general": "The crystal is relaxed with density functional theory in VASP, a plane-wave PAW code, using PBE, a GGA functional, with spin. DFT starts from a learned potential's guess (PET-MAD or PET-OMat) where that lies near the starting structure, and from the starting structure too where the guess goes far. A few collinear magnetic orders are tried wherever a moment survives, and the relaxation keeps the starting symmetry unless such an order lowers it. All this is at 0 K, for perfectly ordered crystals, without zero-point energy, spin–orbit coupling, a Hubbard U or long-range dispersion forces. VASP gives the energies, forces and stresses, and our own optimiser moves the atoms and the cell, with the stress corrected for the finite cutoff.", "caveats": ["Spin–orbit coupling, which is left out, may narrow this gap. In our tests on 257 tellurides, pooled over methods from PBE and r²SCAN to hybrids and G₀W₀, it took 0.2 eV off the gap in the median, and up to 0.6."]}, "structure": {"cell": {"a": 6.191}, "sites": [["Zn", "4a", 0, 0, 0], ["Te", "4c", 0.25, 0.25, 0.25]], "relaxed_in": "PBE", "starting_structure": "a measured one from the Crystallography Open Database", "before_relaxation": {"space_group": "F-43m", "cell": {"a": 6.079}, "sites": [["Zn", "4a", 0, 0, 0], ["Te", "4c", 0.25, 0.25, 0.25]]}}, "values": {"volume_Å3_per_atom": 29.66, "density_g_per_cm3": 5.4, "formation_energy_eV_per_atom": -0.468, "band_gap_eV": 1.04, "least_direct_gap_eV": 1.04, "magnetic_order": "none"}, "measured": ["Measured at an unlisted temperature: a = 6.089 Å (Juza et al., Zeitschrift für anorganische und allgemeine Chemie 285, 61, 1956; COD 1540181). The relaxed volume is 5.1% larger.", "The calculation began from the structure of COD 1523214 (Baudour et al., Journal of Physics and Chemistry of Solids, 1989, doi:10.1016/0022-3697(89)90493-9)."], "notes_on_the_results": {"notes": ["Relaxed ZnTe: space group F-43m, 2 atoms in the primitive cell, 29.66 Å³ per atom, 5.40 g/cm³", "Neighbours: Zn has 4 Te at 2.68 Å [ZnTe₄ tetrahedron]. Te has 4 Zn at 2.68 Å.", "Formation energy: −0.468 eV per atom, from hcp Zn (space group P6_3/mmc) and trigonal Te (space group P3_121).", "Magnetism: no moments survive from a start with parallel spins.", "Band gap (PBE): 1.04 eV, direct, at Γ. Spin–orbit coupling, which is left out, may narrow this gap. In our tests on 257 tellurides, pooled over methods from PBE and r²SCAN to hybrids and G₀W₀, it took 0.2 eV off the gap in the median, and up to 0.6."]}, "run_times": {"this_calculation": ["VASP, PBE single point, 2 runs (2 atoms): 6 s (5×5×5 k-mesh, spin-polarised, light settings) and 6 s (7×7×7 k-mesh) on 16 vCPUs.", "The learned potential PET-OMat, finite-difference Hessian to precondition DFT's relaxation (2 atoms): 9 s on 4 vCPUs (AMD EPYC).", "VASP, PBE relaxation (2 atoms, 5×5×5 k-mesh, 3 steps): 9 s on 16 vCPUs (AMD EPYC).", "VASP, PBE single point with band energies (2 atoms, 6×6×6 k-mesh, bands at 53 k-points): 10 s on 16 vCPUs (AMD EPYC).", "Together these used 8.9 vCPU-minutes."]}}